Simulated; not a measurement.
{"material": "P-3m1 Sb₂Te(0001) on P6/mmm BaAg₅(0001)", "family": "joints between two conductors", "design": {"substrate": "BaAg5", "film": "Sb2Te", "fit": 1}, "method": "One abrupt interface between two stoichiometric slabs in vacuum, at 0 K, with the film strained to the substrate. Indices are on the axes of each space group's standard setting. Each crystal was relaxed beforehand in r²SCAN+rVV10 in VASP. The learned potential PET-MAD ranked its faces and endings, and with D3 chose the arrangement, and but for magnetic metals and some other magnets set the film's thinning and inner displacements and each slab's far face, which DFT holds as they are. r²SCAN+rVV10 in our DFT code (PAW, 480 eV, dipole correction) relaxed up to 6 Å on each side of the interface, and the same atoms of each slab alone, for up to three pairs of endings. The values are those of the pair with the highest work of separation less the cost of its two cuts, which is the potential's less what the bare slabs gain in DFT.", "check_against_measurements": {"summary": "The works were compared with published values for 30 pairs. The 6 pairs of solid elements, whose values rest on estimated surface energies, were 0.27 J/m² off (root mean square), but the 24 of a metal on a carbide, nitride or boride, mostly measured as liquid drops and then raised by 28% (the median by which the solid metals' calculated surface energies exceed their liquids' measured surface tensions), were 1.3 J/m² too high on average, and their differences hardly beat predicting none (1.15 against 1.26 J/m²). The work functions of 41 faces, nearly all of elements, were 0.31 eV off, and 0.11 eV too low on average. Works between other compounds, and the distance, are unchecked. About a fifth of the library was added after this comparison: most of its magnets, ordered alloys and semimetals, every crystal of over 24 atoms, and those with Pr, Nd or a noble gas.", "properties": {"work of separation": {"bar": "missed, with an error in a change of 1.18 J/m², against a bar of 0.45 and 1.44 for predicting no change", "least_change_taken_as_resolved": "1.45 J/m²"}, "contact potential": {"bar": "missed, with an error in a change of 0.41 eV, against a bar of 0.30 and 0.82 for predicting no change", "least_change_taken_as_resolved": "0.45 eV"}}}, "warnings": ["Nothing tests how far the two crystals would react in time, or whether this interface could be grown. Other faces, endings or oxygen contents can give very different values."], "caution": "Some of these results are doubtful; see the notes after them.", "substrate": {"formula": "BaAg5", "space_group": "P6/mmm", "lattice_lengths_A": [5.825, 5.825, 4.541], "face": "(0001)", "cells_in_the_ending": 1, "outer_planes_before_relaxing": "Ag₃, BaAg₂ at 2.3 Å", "on_the_relaxed_bare_face": "each element's outermost atom lies at a depth of 0.0 Å for Ag and 2.0 Å for Ba", "bare_work_function_eV": 4.15}, "film": {"formula": "Sb2Te", "space_group": "P-3m1", "lattice_lengths_A": [4.316, 4.316, 17.768], "face": "(0001)", "cells_in_the_ending": 1, "outer_planes_before_relaxing": "Sb, Sb at 1.5 Å", "on_the_relaxed_bare_face": "each element's outermost atom lies at a depth of 0.0 Å for Sb and 7.7 Å for Te", "note": "The lattice lengths are the unstrained crystal's, and the bare levels the strained film's.", "bare_work_function_eV": 4.56}, "fit": "7 cells of Sb₂Te(0001) on 4 of BaAg₅(0001), with [1-540] along [11-20], in 117.5 Å² and 135 atoms; the film is strained by +2.0% and +2.0% in the plane and −2.9% along its normal", "values": {"work_of_separation_J_per_m2": 1.0, "shortest_distance_across_A": 2.74, "contact_potential_eV": 0.41}, "standard_errors": {"work_of_separation_J_per_m2": 0.03, "contact_potential_eV": 0.68}, "definitions": {"work_of_separation_J_per_m2": "The energy to part the interface into two relaxed slabs, with the film still strained.", "shortest_distance_across_A": "The shortest distance between an atom of the substrate and one of the film.", "contact_potential_eV": "The film's work function less the substrate's, on the bare faces that join.", "standard_errors": "Rough allowances for tied endings, a field in a slab, charge in r²SCAN's bands or a semimetal's gap on the k-mesh. They aren't statistical, and leave out the method's own error."}, "search": ["the learned potential PET-MAD, with D3's dispersion, relaxed 32 placings of 4 pairs of endings, and has a work of separation of 1.05 J/m² for this one", "BaAg₅ ends, before relaxing and in one cell of its face, in Ag₃, BaAg₂ at 2.3 Å", "Sb₂Te ends, before relaxing and in one cell of its face, in Sb, Sb at 1.5 Å"], "other_endings": ["in the same DFT with BaAg₅ ending in BaAg₂, Ag₃ at 2.3 Å, which ranks 0.02 J/m² behind: contact potential +1.65 eV and work of separation 0.97 J/m², with a bare work function of 2.91 eV for BaAg₅ and Sb–Ag nearest across (its joined cell's furthest atom, of Ba, moved 0.51 Å)", "in the same DFT with BaAg₅ ending in BaAg₂, Ag₃ at 2.3 Å and Sb₂Te ending in Te, Sb at 1.7 Å, which ranks 0.06 J/m² behind: contact potential +1.78 eV and work of separation 0.93 J/m², with a bare work function of 2.91 eV for BaAg₅, a bare work function of 4.69 eV for Sb₂Te and Te–Ag nearest across (its joined cell's furthest atom, of Ba, moved 0.40 Å)", "another pair of endings ties with the first, in this ranking or in the potential's alone, so its values could have come first"], "bonding": "shortest distance across 2.74 Å (Sb–Ag, the film's atom first); contacts within 1.17 times their covalent radii and 0.7 Å of both atoms' shortest: Sb–Ag 11.9 per nm² at 2.74–3.28 Å, Sb–Ba 0.9 per nm² at 3.87 Å", "structure": {"cell_A": [[11.65, 0.0, 0.0], [-5.825, 10.089, 0.0], [0.0, 0.0, 43.2]], "symbols": "Ba Ag Ag Ag Ag Ag Ba Ag Ag Ag Ag Ag Ba Ag Ag Ag Ag Ag Ba Ag Ag Ag Ag Ag Ba Ag Ag Ag Ag Ag Ba Ag Ag Ag Ag Ag Ba Ag Ag Ag Ag Ag Ba Ag Ag Ag Ag Ag Ba Ag Ag Ag Ag Ag Ba Ag Ag Ag Ag Ag Ba Ag Ag Ag Ag Ag Ba Ag Ag Ag Ag Ag Te Sb Te Sb Te Sb Sb Sb Sb Te Sb Te Sb Te Sb Sb Sb Sb Te Sb Te Sb Te Sb Sb Sb Sb Te Sb Te Sb Te Sb Sb Sb Sb Te Sb Te Sb Te Sb Sb Sb Sb Te Sb Te Sb Te Sb Sb Sb Sb Te Sb Te Sb Te Sb Sb Sb Sb", "substrate_atoms": 72, "positions_from_the_learned_potential_A": [[0.0, 0.01, 7.34], [0.01, 3.37, 7.52], [2.91, 1.69, 7.53], [-1.45, 2.53, 9.8], [-2.9, 10.09, 9.8], [1.46, 2.53, 9.8], [0.0, 0.0, 12.07], [-0.0, 3.36, 12.07], [2.91, 1.68, 12.07], [-1.45, 2.54, 14.34], [-2.92, 10.08, 14.35], [1.45, 2.53, 14.35], [5.84, 10.07, 16.7], [-0.04, 3.39, 16.63], [2.92, 1.69, 16.58], [-1.44, 2.51, 18.97], [2.9, 0.01, 18.78], [1.51, 2.54, 18.8], [-2.91, 5.05, 7.34], [-2.91, 8.42, 7.52], [-0.01, 6.73, 7.53], [-4.36, 7.57, 9.8], [0.01, 5.04, 9.8], [-1.45, 7.57, 9.8], [-2.91, 5.04, 12.07], [-2.91, 8.41, 12.07], [-0.0, 6.73, 12.07], [7.28, 7.55, 14.35], [-0.01, 5.05, 14.35], [-1.47, 7.56, 14.34], [8.73, 5.05, 16.82], [-2.91, 8.36, 16.62], [-0.07, 6.73, 16.63], [7.29, 7.54, 18.98], [-0.03, 5.05, 18.97], [-1.49, 7.56, 19.01], [5.83, 0.01, 7.34], [5.83, 3.37, 7.52], [8.73, 1.69, 7.53], [4.37, 2.53, 9.8], [2.92, 10.09, 9.8], [7.29, 2.53, 9.8], [5.82, 0.0, 12.07], [5.82, 3.36, 12.07], [8.74, 1.68, 12.07], [4.38, 2.52, 14.34], [8.75, 0.01, 14.34], [7.3, 2.53, 14.35], [5.83, 0.01, 16.67], [5.86, 3.36, 16.62], [8.79, 1.72, 16.63], [4.36, 2.5, 18.85], [2.95, 10.05, 18.84], [7.29, 2.55, 18.91], [2.91, 5.05, 7.34], [2.92, 8.42, 7.52], [5.82, 6.73, 7.53], [1.46, 7.57, 9.8], [5.84, 5.04, 9.8], [4.37, 7.57, 9.8], [2.91, 5.04, 12.07], [2.91, 8.41, 12.07], [5.82, 6.73, 12.07], [1.44, 7.57, 14.35], [5.84, 5.03, 14.34], [4.38, 7.56, 14.35], [2.91, 5.05, 16.67], [2.92, 8.43, 16.57], [5.86, 6.68, 16.63], [1.45, 7.6, 18.76], [5.84, 5.04, 18.94], [4.33, 7.53, 18.8], [2.89, 1.96, 35.86], [2.06, 4.36, 34.23], [4.56, 3.88, 32.3], [2.89, 1.96, 30.41], [2.06, 4.36, 28.77], [4.56, 3.88, 26.32], [2.9, 1.95, 24.85], [2.04, 4.33, 22.8], [4.51, 3.9, 21.26], [-0.43, 4.84, 35.86], [-1.27, 7.25, 34.23], [1.23, 6.76, 32.3], [-0.44, 4.84, 30.41], [-1.27, 7.24, 28.77], [1.23, 6.76, 26.32], [-0.44, 4.85, 24.84], [-1.31, 7.15, 22.66], [1.22, 6.71, 21.3], [10.38, 0.52, 35.86], [9.55, 2.92, 34.23], [0.4, 2.44, 32.3], [10.38, 0.51, 30.41], [9.55, 2.91, 28.77], [0.39, 2.43, 26.32], [10.36, 0.56, 24.82], [9.51, 2.96, 22.66], [0.39, 2.4, 21.29], [-3.76, 7.72, 35.86], [1.23, 0.04, 34.23], [-2.1, 9.64, 32.3], [-3.76, 7.72, 30.41], [1.23, 0.03, 28.77], [-2.1, 9.64, 26.32], [-3.78, 7.71, 24.84], [1.27, 0.02, 22.78], [-2.05, 9.65, 21.3], [7.05, 3.4, 35.86], [6.22, 5.8, 34.23], [-2.93, 5.32, 32.3], [7.05, 3.4, 30.41], [6.22, 5.8, 28.77], [-2.93, 5.32, 26.32], [7.06, 3.4, 24.85], [6.29, 5.81, 22.64], [-2.94, 5.31, 20.79], [0.4, 9.16, 35.86], [5.39, 1.48, 34.23], [7.89, 1.0, 32.3], [0.4, 9.16, 30.41], [5.39, 1.47, 28.77], [7.88, 0.99, 26.32], [0.38, 9.13, 24.82], [5.39, 1.52, 22.78], [7.86, 1.0, 21.26], [3.73, 6.28, 35.86], [2.89, 8.69, 34.23], [5.39, 8.2, 32.3], [3.72, 6.28, 30.41], [2.89, 8.68, 28.77], [5.39, 8.2, 26.32], [3.76, 6.29, 24.82], [2.92, 8.67, 22.77], [5.44, 8.24, 21.23]], "relaxed_positions_A": [[0.0, 0.01, 7.34], [0.01, 3.37, 7.52], [2.91, 1.69, 7.53], [-1.45, 2.53, 9.8], [-2.9, 10.09, 9.8], [1.46, 2.53, 9.8], [0.0, 0.0, 12.07], [0.0, 3.36, 12.07], [2.91, 1.68, 12.07], [-1.45, 2.54, 14.34], [-2.91, 10.09, 14.35], [1.45, 2.54, 14.34], [5.83, 10.09, 16.8], [-0.0, 3.39, 16.6], [2.89, 1.71, 16.57], [-1.43, 2.56, 18.91], [2.91, 0.03, 18.78], [1.47, 2.54, 18.8], [-2.91, 5.05, 7.34], [-2.91, 8.42, 7.52], [-0.01, 6.73, 7.53], [-4.36, 7.57, 9.8], [0.01, 5.04, 9.8], [-1.45, 7.57, 9.8], [-2.91, 5.04, 12.07], [-2.91, 8.41, 12.07], [0.0, 6.73, 12.07], [7.28, 7.55, 14.35], [-0.02, 5.06, 14.35], [-1.47, 7.57, 14.33], [8.74, 5.07, 16.91], [-2.9, 8.38, 16.6], [-0.07, 6.77, 16.6], [7.27, 7.55, 18.9], [-0.04, 5.09, 18.9], [-1.5, 7.57, 18.95], [5.83, 0.01, 7.34], [5.83, 3.37, 7.52], [8.73, 1.69, 7.53], [4.37, 2.53, 9.8], [2.92, 10.09, 9.8], [7.29, 2.53, 9.8], [5.82, 0.0, 12.07], [5.82, 3.36, 12.07], [8.74, 1.68, 12.07], [4.38, 2.52, 14.35], [8.75, 0.01, 14.35], [7.3, 2.53, 14.34], [5.83, 0.02, 16.84], [5.88, 3.36, 16.6], [8.76, 1.74, 16.6], [4.35, 2.54, 18.82], [2.95, 10.09, 18.81], [7.32, 2.56, 18.89], [2.91, 5.05, 7.34], [2.92, 8.42, 7.52], [5.82, 6.73, 7.53], [1.46, 7.57, 9.8], [5.84, 5.04, 9.8], [4.37, 7.57, 9.8], [2.91, 5.04, 12.07], [2.91, 8.41, 12.07], [5.82, 6.73, 12.07], [1.44, 7.58, 14.35], [5.84, 5.03, 14.35], [4.37, 7.56, 14.34], [2.91, 5.06, 16.8], [2.93, 8.41, 16.57], [5.82, 6.7, 16.6], [1.46, 7.6, 18.77], [5.85, 5.04, 18.91], [4.35, 7.56, 18.8], [2.89, 1.93, 35.97], [2.06, 4.34, 34.34], [4.56, 3.85, 32.41], [2.89, 1.93, 30.52], [2.06, 4.33, 28.88], [4.55, 3.85, 26.43], [2.89, 1.92, 24.95], [2.03, 4.3, 22.83], [4.48, 3.87, 21.29], [-0.44, 4.82, 35.97], [-1.27, 7.22, 34.34], [1.23, 6.74, 32.41], [-0.44, 4.81, 30.52], [-1.27, 7.21, 28.88], [1.23, 6.73, 26.43], [-0.45, 4.81, 24.95], [-1.32, 7.12, 22.61], [1.27, 6.69, 21.35], [10.38, 0.49, 35.97], [9.55, 2.9, 34.34], [0.4, 2.41, 32.41], [10.38, 0.49, 30.52], [9.55, 2.89, 28.88], [0.39, 2.41, 26.43], [10.38, 0.49, 24.92], [9.49, 2.93, 22.6], [0.41, 2.33, 21.33], [-3.76, 7.7, 35.97], [1.23, 0.01, 34.34], [-2.1, 9.62, 32.41], [-3.77, 7.69, 30.52], [1.23, 0.01, 28.88], [-2.1, 9.61, 26.43], [-3.77, 7.68, 24.94], [1.29, -0.02, 22.82], [-2.02, 9.64, 21.32], [7.05, 3.37, 35.97], [6.22, 5.78, 34.34], [-2.93, 5.29, 32.41], [7.05, 3.37, 30.52], [6.22, 5.77, 28.88], [-2.94, 5.29, 26.43], [7.05, 3.37, 24.94], [6.3, 5.8, 22.59], [-2.93, 5.27, 20.77], [0.4, 9.14, 35.97], [5.39, 1.45, 34.34], [7.89, 0.97, 32.41], [0.39, 9.14, 30.52], [5.39, 1.45, 28.88], [7.88, 0.97, 26.43], [0.38, 9.12, 24.92], [5.39, 1.52, 22.82], [7.83, 0.93, 21.3], [3.72, 6.26, 35.97], [2.89, 8.66, 34.34], [5.39, 8.18, 32.41], [3.72, 6.25, 30.52], [2.89, 8.65, 28.88], [5.39, 8.17, 26.43], [3.74, 6.25, 24.92], [2.91, 8.65, 22.84], [5.41, 8.23, 21.29]], "largest_force_eV_per_A": 0.036}, "notes_on_the_results": {"warnings": ["Sb₂Te has few states at its Fermi level, which its faces, strain or doping can therefore move, and it's calculated without spin–orbit coupling."]}, "run_times": ["structure search with the learned potential PET-MAD and D3 (135 atoms): 123 s on 16 vCPUs (AMD EPYC).", "r²SCAN+rVV10 relaxation of a slab in our DFT code, 7 runs (63 to 135 atoms): 24 to 682 s each on 16 vCPUs (AMD EPYC, Intel Xeon).", "r²SCAN+rVV10 single point of a slab in our DFT code, 3 runs (135 atoms): 624 to 960 s each on 60 vCPUs (Intel Xeon).", "r²SCAN+rVV10 single point of a slab in our DFT code, 4 runs (63 to 72 atoms): 146 to 457 s each on 16 vCPUs (AMD EPYC, Intel Xeon)."]}